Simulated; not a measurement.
{"formula": "AgZnPO4", "space_group": "P2_1/c", "property": "surface energy and band edges", "of": {"face": "(1 0 -2)", "termination": "O, with ZnO at 0.11 Å beneath it as cut"}, "method": {"name": "r²SCAN on a slab, with HSE06 for the band edges that are marked so", "program": "dft", "known_error": "In our tests on ten faces, ionisation energies were on average 0.4 eV off in HSE06 and 0.8 in r²SCAN, and up to 1.1 and 1.7 too low (MgO), and seven faces' affinities 0.3 and 0.4 eV off on average, and up to 0.9 and 1.2; the surface energy is untested."}, "notes": ["The band edges are the crystal's own, and leave out the face's states in the gap.", "The cut breaks 4.2 Ag–O (2.37 Å) and 4.2 Zn–O (1.94 Å) bonds per nm², for the two new faces together.", "The slab is bare and stoichiometric. A learned potential (PET-OMat) chose its cut and starting positions, from which r²SCAN relaxed it, with its middle held. A reconstruction may have been missed.", "The remaining notes are on the crystal's structure and ground state.", "r²SCAN puts Cu's and Ag's filled d levels too high, so such a compound's gap is typically 0.8 to 1.5 eV too narrow, and can close."], "values": {"surface_energy_J_per_m2": 0.51, "ionisation_energy_eV": 6.65, "electron_affinity_eV": 4.39, "ionisation_energy_hse06_eV": 7.55, "electron_affinity_hse06_eV": 3.96, "gap_at_face_eV": 1.99, "filled_surface_states_above_valence_top_eV": 0.27, "tensile_surface_stress_averaged_over_directions_N_per_m": -0.3, "outer_atoms_move_out_from_slab_middle_A": {"O": 0.01}}, "structure": {"cell": {"a": 5.119, "b": 10.447, "c": 8.871, "beta": 124.08}, "sites": [["Ag", "4e", 0.1705, 0.1058, 0.4843], ["Zn", "4e", 0.3429, 0.6579, 0.5262], ["P", "4e", 0.3853, 0.1059, 0.2066], ["O", "4e", 0.0709, 0.1221, 0.1905], ["O", "4e", 0.3509, 0.671, 0.1155], ["O", "4e", 0.351, 0.1645, 0.0377], ["O", "4e", 0.4771, 0.5371, 0.7237]], "relaxed_in": "r²SCAN", "starting_structure": "a measured one from the Crystallography Open Database", "slab": {"atoms": 140, "thickness_A": 20.8, "surface_cell": {"a": 9.04, "b": 10.45, "gamma": 90.0}}}, "ground_state": {"method": "r²SCAN", "program": "dft", "energy_above_hull_meV_per_atom": 0, "magnetic_order": "none"}, "notes_on_the_results": {"notes": ["The remaining notes are on the crystal's structure and ground state.", "An estimate puts this formula's other structure higher. It rests on a stored DFT result in the DFT code's r²SCAN+rVV10, shifted by a fit to the scale of the DFT code's r²SCAN. Only the shift depends on a structure that a learned potential relaxed."]}, "run_times": {"this_property": ["The learned potential PET-OMat, first guess at the structure, which DFT may not use (28 atoms): 8 s on 4 vCPUs (AMD EPYC).", "The learned potential PET-OMat, screening and relaxations of candidate slabs, 4 runs: from 2.6 min (at most 128 atoms, 1 face) to 15 min (at most 128 atoms, 13 faces) on 16 vCPUs, summing to 29 min.", "r²SCAN relaxation in a fixed cell, 6 runs (cell with vacuum): from 20 s (28 atoms, 12 k-points, 6 steps) to 2.1 min (140 atoms, 4 k-points, 8 steps) on 16 vCPUs (AMD EPYC), summing to 5.9 min.", "r²SCAN single point, 7 runs (cell with vacuum): from 21 s (84 atoms, 3 k-points) to 85 s (140 atoms, 8 k-points) on 16 vCPUs (AMD EPYC), summing to 4.9 min.", "r²SCAN single point, 5 runs (28 atoms): from 19 s (6 k-points, cell with vacuum) to 35 s (12 k-points, cell with vacuum) on 4 vCPUs (AMD EPYC), summing to 2.1 min.", "r²SCAN single point with band energies, 3 runs (cell with vacuum): from 54 s (56 atoms, 12 k-points, bands at 29 k-points) to 3.1 min (140 atoms, 8 k-points, bands at 14 k-points) on 16 vCPUs (AMD EPYC), summing to 6.1 min.", "r²SCAN single point with band energies, 2 runs (28 atoms, bands at 1 k-point): 14 s (16 k-points) and 19 s (45 k-points) on 4 vCPUs (AMD EPYC).", "HSE06 single point with band energies (28 atoms, 45 k-points, bands at 3 k-points): 49 s on 16 vCPUs (AMD EPYC).", "HSE06 single point, 3 runs (cell with vacuum): from 33 s (28 atoms, 6 k-points) to 2.8 min (84 atoms, 4 k-points) on 16 vCPUs (AMD EPYC), summing to 4.9 min.", "Together these used 14 vCPU-hours.", "These runs were for 3 cuts of its faces together."]}}